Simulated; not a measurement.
{"material": "amorphous SiO₂/largely crystalline HfO₂ with an oxide layer of 50% Mg and 50% V, at 3.6×10¹⁴ cations/cm²", "family": "thinner and thicker dipole layers between amorphous silica and largely crystalline hafnia", "design": {"dopant": "V", "codopant": "Mg", "share": 50, "cations": 4}, "added_cations_1e14_per_cm2": {"Mg": 1.81, "V": 1.81}, "method": "Learned potentials made this structure. NEP89 quenched the two films, and PET-MAD relaxed them, and then, with every mass set to 25 u, melted the middle of the stack at 5000 K, held it at 3200 K for 4.5 ps, cooled it to 1400 K in 9 ps and then to 100 K, and relaxed it. r²SCAN at 500 eV (PAW, Γ point, dipole correction) then relaxed it for up to 12 steps, towards 0.12 eV/Å. Atoms tagged 0 stayed where the potentials put them, and those tagged 2 moved as one body. The undoped stacks' and crystalline oxides' values were calculated beforehand in the DFT code, with the same PAW files. A threshold shift is the vacuum step of a blank, which is the same stack with a layer of HfO₂, less this stack's. The blank's layer has as many cations as this one. What HSE06 adds to the blank is taken from a blank with eight. No cell was tested for whether bonds still join the silica to the hafnia.", "check_against_measurements": "At this dose the method failed its check. With La, Al and Y, mean shifts from the blank were 0.165 V off, where predicting no shift gives 0.166, though the three came out in the measured order. From the stack with no layer, which wasn't the check's zero, they were 0.05 V off. The measured values were interpolated or scaled from other doses, and the other elements and quantities are unchecked at this one. Measured with Mg alone, in other stacks: −0.2 V (Ritzenthaler et al., ICICDT 2015) and −0.5 V (Sato et al., VLSI Symposium 2008), both at unknown doses. No measured shift was compared for V.", "limits": "There is no silicon channel, gate metal or fixed charge, and the layer was put at the interface by hand. The potentials have no explicit long-range electrostatics. PET-MAD's energies favour large dipoles more than r²SCAN's do, so it probably exaggerates differences between layers. The slab's free faces can set its gap. The melt's height is fixed by an assumed volume for each oxide, which the added thickness mostly repeats.", "note": "This is one small glass. Its step scatters from glass to glass by 0.6 to 1.2 V, depending on the layer, so only the mean of many is a prediction. A state's shares are as the DFT code divides it among the atoms, and another division would give other shares.", "zero_of_the_shifts": "The blank only adds HfO₂ to HfO₂, which should shift nothing, yet its vacuum step lies 0.21 ± 0.05 V from that of the stack with no layer, for an unknown cause. So the zero of these shifts is unsure by about that much, and those from the blank were mostly more negative than the measured ones. This layer's mean shift is negative from the blank and positive from the stack with no layer, so the calculation doesn't show which way it moves a threshold.", "threshold_shift_of_all_cells_V": {"mean": -0.188, "standard_error": 0.069, "cells": 125, "mean_from_the_stack_with_no_layer": 0.022}, "r2SCAN": {"vacuum_step_hafnia_less_silica_eV": -0.971, "slab_gap_eV": 2.631, "highest_filled_state_shares": {"O": 0.96, "Si": 0.0, "Hf": 0.04, "V": 0.0, "Mg": 0.0}, "lowest_empty_state_shares": {"O": 0.28, "Si": 0.0, "Hf": 0.05, "V": 0.67, "Mg": 0.0}, "threshold_shift_V": -0.443, "largest_force_left_eV_per_angstrom": 0.112, "dopants": {"Mg": {"effective_coordination_number": 4.67, "oxygen_bond_angstrom": 2.067, "share_of_its_oxygens_on_Si": 0.1, "share_of_its_oxygens_on_Hf": 0.9}, "V": {"effective_coordination_number": 3.94, "oxygen_bond_angstrom": 1.709, "share_of_its_oxygens_on_Si": 0.0, "share_of_its_oxygens_on_Hf": 1.0}}, "Si_O_Si_bridges": 43, "oxygens_on_one_Si": 10, "O_O_bonds": 0}, "structure_from_the_learned_potentials": {"cell_angstrom": [10.5, 10.5, 28.0], "elements": "O O O O O Si Si Si Si O Si Si O O O O O O O O Si Si O O Si Si O O O O Si O O Si Si O O Si O O Si Si Si Si O Si O O O O O O Si Si O O O Si O O O O O Si O O O O O Si O O Hf O Hf Hf Hf Hf O O O O O O O O O O O Hf O O O O O O O O O O O O O O Hf Hf Hf O O O O O Hf Hf Hf O O O O O Hf Hf Hf Hf Hf Hf O Hf O Hf Hf O O O O O Hf Hf O O Hf O O O V O V O O Mg O O Mg O O", "tags": "01101001111001001110010101100011110000111111101110000111000000000011100122111121112121122122212112121221121221212121121212212222112211112122211211111111111", "positions_angstrom": [[1.5, 6.109, 8.692], [10.338, 1.177, 12.08], [10.02, 9.096, 11.935], [9.453, 1.032, 5.365], [8.294, 7.102, 12.119], [4.208, 8.184, 6.37], [9.647, 2.476, 6.16], [6.081, 5.37, 15.365], [9.809, 7.517, 11.596], [3.77, 9.24, 10.49], [7.972, 4.792, 9.516], [3.072, 6.487, 8.559], [7.533, 4.379, 8.062], [2.152, 5.584, 13.785], [8.498, 3.562, 5.747], [2.8, 2.696, 7.684], [2.55, 1.894, 10.046], [2.142, 4.286, 11.423], [5.675, 7.611, 11.593], [9.347, 2.106, 7.723], [7.524, 4.675, 6.475], [1.227, 5.094, 12.566], [7.769, 8.031, 7.804], [4.597, 3.282, 11.25], [6.704, 9.218, 7.834], [10.443, 6.449, 8.926], [7.274, 6.361, 14.926], [3.265, 4.152, 5.6], [8.193, 6.123, 6.091], [9.105, 8.671, 5.564], [2.958, 2.855, 11.343], [6.668, 2.409, 12.614], [9.287, 0.364, 9.843], [6.548, 0.749, 12.414], [9.963, 10.041, 5.877], [0.976, 9.902, 5.357], [5.645, 8.907, 6.649], [2.952, 1.328, 8.549], [5.423, 0.475, 11.311], [2.567, 1.962, 12.646], [6.876, 6.533, 11.535], [4.097, 7.766, 11.124], [9.441, 0.046, 11.43], [6.149, 3.646, 11.605], [9.579, 5.111, 9.364], [2.338, 2.895, 6.128], [7.915, 0.069, 12.0], [3.721, 6.645, 10.03], [7.209, 6.137, 9.999], [3.351, 7.867, 7.724], [0.69, 3.065, 5.996], [9.98, 10.101, 7.499], [4.397, 5.188, 6.238], [4.93, 10.217, 9.951], [6.012, 9.222, 9.297], [6.32, 5.142, 12.255], [5.934, 4.643, 6.035], [2.359, 10.478, 5.972], [3.961, 5.355, 7.807], [3.424, 9.337, 5.55], [2.252, 0.192, 7.604], [2.692, 1.472, 5.378], [4.458, 0.77, 8.813], [8.807, 7.499, 6.697], [10.143, 7.243, 7.56], [4.354, 6.725, 5.623], [10.013, 7.56, 10.001], [0.106, 4.023, 13.0], [7.332, 3.605, 10.458], [9.003, 0.622, 8.28], [7.481, 0.161, 7.851], [0.404, 6.434, 12.076], [3.959, 5.014, 22.214], [5.109, 3.263, 22.639], [9.917, 8.712, 18.761], [0.343, 2.215, 13.673], [0.443, 5.092, 18.422], [7.913, 7.998, 15.798], [10.359, 3.273, 22.643], [6.257, 8.715, 16.454], [1.206, 9.994, 19.033], [4.031, 9.708, 17.612], [2.667, 3.271, 22.59], [9.232, 2.13, 17.564], [5.43, 5.014, 20.825], [6.789, 3.187, 18.951], [6.691, 6.826, 19.071], [5.429, 8.516, 20.822], [10.356, 10.272, 22.638], [4.99, 10.209, 15.928], [7.914, 10.27, 22.588], [7.956, 8.52, 20.631], [5.43, 1.517, 20.82], [1.094, 8.122, 14.371], [2.664, 10.268, 22.585], [0.649, 9.067, 16.889], [9.129, 5.07, 17.736], [2.708, 1.523, 20.63], [1.714, 3.021, 15.084], [2.707, 8.521, 20.626], [9.219, 0.011, 18.779], [5.106, 10.266, 22.635], [5.104, 6.764, 22.637], [3.823, 3.614, 16.92], [7.193, 2.103, 14.879], [1.295, 10.272, 21.112], [2.568, 8.495, 18.135], [7.958, 5.018, 20.633], [10.355, 6.769, 22.639], [1.804, 5.148, 17.126], [7.912, 6.773, 22.588], [1.89, 1.473, 17.235], [6.548, 3.267, 21.113], [7.561, 1.331, 18.422], [1.298, 3.273, 21.114], [6.523, 10.234, 19.017], [3.968, 7.072, 18.546], [7.959, 1.522, 20.632], [5.955, 5.332, 17.011], [7.916, 3.27, 22.59], [3.711, 5.722, 17.086], [3.957, 8.516, 22.211], [9.207, 8.519, 22.216], [7.344, 5.076, 18.493], [6.544, 6.766, 21.114], [9.21, 5.019, 22.217], [2.663, 6.771, 22.581], [3.962, 1.516, 22.214], [0.899, 7.058, 18.954], [0.318, 1.422, 18.45], [6.546, 10.268, 21.113], [0.179, 8.521, 20.826], [6.611, 1.163, 16.551], [8.803, 7.747, 17.473], [0.882, 3.255, 19.06], [3.899, 1.368, 15.307], [9.211, 1.522, 22.217], [3.018, 7.278, 14.324], [0.18, 1.525, 20.826], [2.708, 5.016, 20.628], [1.293, 6.77, 21.11], [3.882, 9.298, 14.553], [9.076, 2.062, 14.578], [0.178, 5.02, 20.824], [2.825, 2.457, 16.185], [3.21, 7.681, 12.42], [0.383, 9.367, 15.181], [4.577, 6.001, 15.096], [1.121, 0.306, 14.558], [2.993, 0.405, 13.743], [2.772, 7.436, 16.385], [6.253, 0.427, 13.992], [5.66, 8.472, 18.572], [9.169, 9.284, 14.924], [6.382, 3.87, 14.91]]}, "structure_after_r2SCAN": {"cell_angstrom": [10.5, 10.5, 28.0], "elements": "O O O O O Si Si Si Si O Si Si O O O O O O O O Si Si O O Si Si O O O O Si O O Si Si O O Si O O Si Si Si Si O Si O O O O O O Si Si O O O Si O O O O O Si O O O O O Si O O Hf O Hf Hf Hf Hf O O O O O O O O O O O Hf O O O O O O O O O O O O O O Hf Hf Hf O O O O O Hf Hf Hf O O O O O Hf Hf Hf Hf Hf Hf O Hf O Hf Hf O O O O O Hf Hf O O Hf O O O V O V O O Mg O O Mg O O", "tags": "01101001111001001110010101100011110000111111101110000111000000000011100122111121112121122122212112121221121221212121121212212222112211112122211211111111111", "positions_angstrom": [[1.5, 6.109, 8.692], [10.301, 1.208, 12.12], [10.007, 9.118, 11.921], [9.453, 1.032, 5.365], [8.304, 7.101, 12.11], [4.208, 8.184, 6.37], [9.647, 2.476, 6.16], [6.039, 5.446, 15.451], [9.814, 7.535, 11.591], [3.777, 9.246, 10.508], [7.984, 4.778, 9.516], [3.072, 6.487, 8.559], [7.533, 4.379, 8.062], [2.133, 5.641, 13.815], [8.498, 3.562, 5.747], [2.8, 2.696, 7.684], [2.553, 1.908, 10.049], [2.154, 4.312, 11.451], [5.702, 7.622, 11.559], [9.347, 2.106, 7.723], [7.524, 4.675, 6.475], [1.233, 5.127, 12.584], [7.769, 8.031, 7.804], [4.596, 3.288, 11.249], [6.704, 9.218, 7.834], [10.443, 6.447, 8.926], [7.224, 6.449, 15.012], [3.265, 4.152, 5.6], [8.193, 6.123, 6.091], [9.105, 8.671, 5.564], [2.952, 2.869, 11.355], [6.647, 2.438, 12.635], [9.267, 0.389, 9.854], [6.532, 0.772, 12.438], [9.963, 10.041, 5.877], [0.976, 9.902, 5.357], [5.645, 8.907, 6.649], [2.952, 1.328, 8.549], [5.441, 0.496, 11.301], [2.559, 1.99, 12.662], [6.891, 6.534, 11.518], [4.113, 7.771, 11.136], [9.422, 0.073, 11.445], [6.143, 3.658, 11.6], [9.589, 5.1, 9.358], [2.338, 2.895, 6.128], [7.902, 0.092, 12.036], [3.708, 6.66, 10.038], [7.222, 6.127, 9.985], [3.351, 7.867, 7.724], [0.69, 3.065, 5.996], [9.98, 10.101, 7.499], [4.397, 5.188, 6.238], [4.932, 10.22, 9.956], [6.011, 9.226, 9.294], [6.323, 5.154, 12.24], [5.934, 4.643, 6.035], [2.359, 10.478, 5.972], [3.961, 5.355, 7.807], [3.424, 9.337, 5.55], [2.252, 0.192, 7.604], [2.692, 1.472, 5.378], [4.458, 0.77, 8.813], [8.807, 7.499, 6.697], [10.143, 7.243, 7.56], [4.354, 6.725, 5.623], [10.005, 7.556, 9.995], [0.101, 4.061, 13.007], [7.334, 3.597, 10.46], [9.003, 0.622, 8.28], [7.481, 0.161, 7.851], [0.422, 6.469, 12.074], [3.934, 5.12, 22.307], [5.084, 3.37, 22.732], [9.868, 8.819, 18.877], [0.278, 2.263, 13.715], [0.393, 5.199, 18.52], [7.89, 8.064, 15.901], [10.334, 3.379, 22.736], [6.246, 8.82, 16.532], [1.16, 10.087, 19.112], [3.981, 9.795, 17.668], [2.642, 3.377, 22.682], [9.199, 2.234, 17.655], [5.404, 5.121, 20.918], [6.76, 3.286, 19.044], [6.649, 6.927, 19.162], [5.403, 8.622, 20.915], [10.33, 10.378, 22.731], [4.95, 10.285, 16.003], [7.888, 10.377, 22.681], [7.93, 8.626, 20.724], [5.405, 1.624, 20.913], [1.064, 8.194, 14.427], [2.639, 10.374, 22.678], [0.623, 9.16, 16.946], [9.083, 5.161, 17.832], [2.683, 1.629, 20.723], [1.672, 3.086, 15.109], [2.681, 8.628, 20.719], [9.169, 0.111, 18.861], [5.081, 10.373, 22.728], [5.078, 6.871, 22.73], [3.76, 3.702, 16.97], [7.127, 2.175, 14.893], [1.269, 10.379, 21.205], [2.518, 8.583, 18.195], [7.932, 5.125, 20.726], [10.33, 6.875, 22.732], [1.757, 5.237, 17.231], [7.887, 6.879, 22.681], [1.829, 1.578, 17.305], [6.522, 3.373, 21.206], [7.513, 1.437, 18.486], [1.272, 3.379, 21.207], [6.479, 10.344, 19.098], [3.917, 7.168, 18.624], [7.934, 1.628, 20.725], [5.92, 5.407, 17.095], [7.891, 3.376, 22.683], [3.665, 5.815, 17.169], [3.932, 8.622, 22.304], [9.182, 8.626, 22.309], [7.306, 5.176, 18.592], [6.518, 6.873, 21.207], [9.185, 5.125, 22.31], [2.638, 6.878, 22.674], [3.937, 1.623, 22.307], [0.857, 7.166, 19.044], [0.276, 1.531, 18.551], [6.52, 10.374, 21.206], [0.153, 8.628, 20.919], [6.581, 1.249, 16.588], [8.776, 7.84, 17.573], [0.833, 3.363, 19.154], [3.854, 1.444, 15.379], [9.186, 1.628, 22.31], [2.984, 7.338, 14.377], [0.155, 1.632, 20.919], [2.683, 5.123, 20.721], [1.267, 6.877, 21.203], [3.835, 9.366, 14.633], [9.013, 2.138, 14.612], [0.153, 5.127, 20.917], [2.768, 2.54, 16.239], [3.287, 7.689, 12.475], [0.344, 9.438, 15.245], [4.539, 6.077, 15.176], [1.071, 0.385, 14.62], [2.952, 0.476, 13.82], [2.73, 7.506, 16.45], [6.205, 0.47, 14.013], [5.625, 8.575, 18.657], [9.131, 9.353, 15.002], [6.333, 3.953, 14.962]]}, "run_times": ["melt and quench of 2 cells with the learned potential PET-MAD, 64 runs (155 atoms): 1,816 to 5,618 s each on 4 vCPUs (AMD EPYC, Intel Xeon).", "r²SCAN relaxation, 128 runs (155 atoms): 90 to 798 s each on 16 vCPUs (AMD EPYC, Intel Xeon).", "HSE06 single point, 4 runs (155 atoms): 434 to 780 s each on 16 vCPUs (AMD EPYC)."]}